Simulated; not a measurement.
{"property": "XPS core-level shifts at a defect", "host": "In₀.₅Ga₀.₅As, with In and Ga in alternate (001) planes (the real alloy is mostly random)", "formula": "InGaAs2", "space_group": "P-4m2", "defect": "Zn on a site of Ga", "symbol": "Zn_Ga(-1)", "charge": -1, "series": ["Core-level shifts of the host's atoms around a guest on a site of Ga in In₀.₅Ga₀.₅As, with In and Ga in alternate (001) planes (the real alloy is mostly random)"], "method": "Every value is calculated by DFT, and not measured, in the plane-wave PAW program VASP 6.6.1. The cell has 216 sites, on a lattice from r²SCAN in our DFT code, with one mean-value k-point, a cutoff of 410 eV, a finer grid for the density than usual and the PAW files As_GW, Ga_GW, In and Zn. The Ga that gets a hole has Ga_d_GW instead, whose d shell is in the valence, both with the hole and without, but not in the relaxation or the table of atoms. The In that gets a hole has In_d instead, whose d shell is in the valence, both with the hole and without, but not in the relaxation or the table of atoms. The start is the lowest state of this charge in an earlier search of many sites, shapes and spins, in r²SCAN and HSE06. Its relaxation is in the meta-GGA r²SCAN, as a closed shell. That state's bonds, charges and core levels are used to choose at most three atoms, within 5.5 Å of the defect. On that structure, r²SCAN, the screened hybrid HSE06 and the GGA PBEsol give each one's binding energy as the difference of two total energies (ΔSCF), without and with a whole core hole. Its electron leaves the cell, the valence electrons relax, and the atoms and the other core electrons are held. The hole has no spin, and there is no spin–orbit coupling. Such an energy holds a constant of the PAW file, so only its shift is given, from a reference in the same supercell. Our own code aligns each cell with the perfect one by its far atoms' core levels, and takes out the potential of a charged defect's images, as Kumagai and Oba's point charges (Phys. Rev. B 89, 195205) in the crystal's calculated static permittivity. Bader charges are from critic2, with the smooth valence density summed in the whole density's basins, so they can differ from all-electron ones. The warm-ups start from neutral atoms' density, which in a charged cell draws a harmless warning from VASP's mixer (BRMIX).", "definitions": "A positive shift is to a higher binding energy. It's that between two peaks of one sample, with one Fermi level, in the limit of few defects. A defect that moves the Fermi level also moves all the peaks together, which isn't counted. A charged defect's own potential is counted, with no screening by free carriers or by a nearby defect of the other sign. The initial-state part is from the Kohn–Sham core level in the ground state, and the screening part is the rest, which is negative where the electrons screen the hole better than at the reference. The final state is the one that an SCF with a closed shell reached, and there are no satellites, widths or intensities. Few atoms lie beside a dilute defect, so a shift doesn't show that its peak could be seen. A small v is a vacancy.", "lab_check": "This method missed its lab check, whose mark was a mean miss of 25%. On 36 shifts of a host's atom with one or two known bonds changed, r²SCAN's mean miss was 0.63 eV, or 56% of the measured shifts' mean size (59% in HSE06 and 52% in PBEsol). Of the 34 that were measured at 0.3 eV or more, it gave 33 the right sign and 1 almost no shift, but it gave the smaller shift of Si–H in silicon the wrong sign. All are lines of O, C, Si, Ge or As, so no metal's line was checked, and none was measured at a lone defect in a bulk crystal. They are of the same bond at a surface, at an interface or in a film, where its strain, screening and charge differ. Our shift was too large in 13 of the 14 where our defect was charged (mostly O–H), and too small in 15 of the 22 where it was neutral. On 6 shifts between two forms of a guest, mostly in heavily doped or implanted samples, r²SCAN's mean miss was 2.55 eV (89%), with every sign right. Most of that miss is from two shifts in SiO₂ between forms of opposite charge, which it made about 2.5 times too large.", "known_error": "In our tests in r²SCAN, a cell about twice as large moved 35 shifts at 16 charged defects by a mean 0.02 eV (1.5% of their mean size) and at most 0.08, and 12 shifts at 6 neutral ones by a mean 0.04 eV (6%) and at most 0.15, at a deep defect in silicon. A cutoff of 600 eV with harder PAW files for the light elements moved 20 shifts by a mean 0.01 eV (0.7%). Like atoms' core levels in the perfect cells differ by up to 0.04 eV, and mostly by under 0.01, so a shift of under 0.1 eV means little. Searching 61 defects again, with three times the random moves, found a lower state at 7 of their 183 stable charges (4%).", "notes": ["Zn's own line isn't given, as this defect is the reference for Zn's other forms in this crystal.", "With one k-point, atoms that should be alike beside a deep defect in silicon can differ in their places and shifts, and the most shifted of them is the one given. This host's narrow gap probably gives it the same error.", "This PAW file for As freezes the shallow 3d shell that holds the hole, which can put its shifts off, above all beside O or F. "], "lines": [{"line": "As 3d", "atom": "As5", "which": "the As whose bonds the defect changes most, or one of several such, which is on or near a site of its own, 2.5 Å from the nearest part of the defect", "neighbours_in_r²SCAN": "1 Ga at 2.44 Å, 1 Zn at 2.47 Å and 2 In at 2.60 Å", "Bader_charge_in_r²SCAN_e": -0.7, "against": "the line of As in the perfect crystal", "shift_eV": {"r²SCAN": -0.47, "HSE06": -0.48, "PBEsol": -0.42}, "agreement_between_methods": "The three methods agree on the sign. They span 0.06 eV, or 13% of their mean size.", "parts_in_r²SCAN_eV": {"initial_state": -0.49, "screening": 0.02}, "alignment_and_images_included_in_r²SCAN_eV": -0.17, "reference_sites_in_r²SCAN": [{"neighbours": "2 Ga at 2.48 Å and 2 In at 2.63 Å", "Bader_charge_e": -0.69}]}, {"line": "Ga 2p", "atom": "Ga15", "which": "of the Ga at and around the defect, the one with the largest initial-state shift, which is on or near a site of its own, 4.2 Å from the nearest part of the defect", "neighbours_in_r²SCAN": "4 As at 2.44 to 2.49 Å", "Bader_charge_in_r²SCAN_e": 0.68, "against": "the line of Ga in the perfect crystal", "shift_eV": {"r²SCAN": -0.26, "HSE06": -0.27, "PBEsol": -0.25}, "agreement_between_methods": "The three methods agree on the sign. They span 0.02 eV, or 8% of their mean size.", "parts_in_r²SCAN_eV": {"initial_state": -0.26, "screening": 0.0}, "alignment_and_images_included_in_r²SCAN_eV": -0.17, "reference_sites_in_r²SCAN": [{"neighbours": "4 As at 2.48 Å", "Bader_charge_e": 0.68}]}, {"line": "In 3d", "atom": "In6", "which": "of the In at and around the defect, the one with the largest initial-state shift, which is on or near a site of its own, 4.1 Å from the nearest part of the defect", "neighbours_in_r²SCAN": "4 As at 2.60 to 2.64 Å", "Bader_charge_in_r²SCAN_e": 0.7, "against": "the line of In in the perfect crystal", "shift_eV": {"r²SCAN": -0.25, "HSE06": -0.26, "PBEsol": -0.24}, "agreement_between_methods": "The three methods agree on the sign. They span 0.02 eV, or 8% of their mean size.", "parts_in_r²SCAN_eV": {"initial_state": -0.25, "screening": 0.0}, "alignment_and_images_included_in_r²SCAN_eV": -0.17, "reference_sites_in_r²SCAN": [{"neighbours": "4 As at 2.63 Å", "Bader_charge_e": 0.71}]}], "structure_in_r²SCAN": {"shape": "One Zn lies on a 4-fold site of Ga, with 4 As at 2.47 Å.", "largest_force_eV_per_Å": 0.03, "triplet_above_the_closed_shell_at_this_structure_and_k_point_eV": 1.18, "nearest_and_most_shifted_atoms": {"columns": "atom, x, y and z (Å from the defect's middle), Bader charge (e), and initial-state shift (eV; As 3d, Ga 2p and In 3d) from its own site in the perfect crystal, or for one of the defect's own atoms from its reference. The initial-state shifts of Ga and In are rough here, with the d shell frozen, which has moved them by up to 0.6 eV, or more than their size", "rows": ["Zn1 0.000 0.000 0.000 +0.58 –", "As2 -0.002 2.079 1.332 -0.70 -0.48", "As3 -0.002 -2.077 1.335 -0.70 -0.49", "As4 2.077 0.008 -1.340 -0.70 -0.49", "As5 -2.081 0.008 -1.339 -0.70 -0.49", "In6 2.045 -2.086 2.939 +0.70 -0.26", "In7 -2.049 -2.085 2.939 +0.70 -0.26", "Ga8 -0.002 -4.147 0.030 +0.68 -0.28", "Ga9 4.147 0.001 -0.039 +0.68 -0.28", "In10 2.044 2.096 2.938 +0.70 -0.26", "In11 2.089 -2.039 -2.947 +0.70 -0.26", "Ga12 -0.002 4.148 0.028 +0.68 -0.28", "In13 -2.093 -2.039 -2.946 +0.70 -0.26", "In14 -2.048 2.096 2.938 +0.70 -0.26", "Ga15 -4.151 0.001 -0.039 +0.68 -0.28", "In16 2.089 2.052 -2.948 +0.70 -0.26"]}, "primitive_cell_Å": ["4.1530 0.0000 0.0000", "0.0000 4.1530 0.0000", "0.0000 0.0000 5.9224"], "supercell_matrix": [[3, -3, 0], [3, 3, 0], [0, 0, 3]], "nearest_image_Å": 17.6}, "run_times": ["r²SCAN relaxation in VASP, with core levels and a triplet's single point (216 atoms): 1,536 s on 16 vCPUs (AMD EPYC).", "r²SCAN relaxation of the perfect cell in VASP, with core levels (216 atoms): 1,506 s on 16 vCPUs (AMD EPYC).", "r²SCAN single point in VASP, and its Bader charges in critic2, 2 runs (216 atoms): 931 to 1,458 s each on 16 vCPUs (AMD EPYC, Intel Xeon).", "r²SCAN single points without a core hole and with each, in VASP, from a semilocal warm-up, 6 runs (216 atoms): 770 to 2,804 s each on 16 vCPUs (AMD EPYC).", "HSE06 single point without a core hole, in VASP, from a semilocal warm-up, 6 runs (216 atoms): 2,161 to 5,439 s each on 16 vCPUs (AMD EPYC, Intel Xeon).", "HSE06 single point with a core hole, in VASP, from a semilocal warm-up, 6 runs (216 atoms): 2,270 to 4,361 s each on 16 vCPUs (AMD EPYC).", "PBEsol single points without a core hole and with each, in VASP, from a semilocal warm-up, 6 runs (216 atoms): 551 to 1,661 s each on 16 vCPUs (AMD EPYC, Intel Xeon).", "PBEsol single point without a core hole, in VASP, from a semilocal warm-up (216 atoms): 262 s on 16 vCPUs (AMD EPYC)."]}